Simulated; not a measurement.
{"formula": "KRu4O8", "space_group": "I4/m", "property": "optical response and colour of a metal", "method": {"name": "r²SCAN", "program": "dft", "known_error": "In our tests on 21 metals, its reflectance near 633 nm missed the measured one by 4 percentage points in the median, but by 19 to 28 in copper, TiN and AuAl₂, and in an earlier test by 38 in VN."}, "notes": ["The spectrum is that of independent particles, without local fields or spin–orbit coupling. The free electrons' damping isn't calculated, but taken as 0.1 eV. The transitions between bands are smeared by 0.1 eV, and their lifetimes, which would smooth peaks and dips, are left out.", "A reflectance is a flat surface's at normal incidence, and the colour is that of its mirror reflection in daylight. They and ε are means over polarisations. The film is free-standing and has that mean ε, and the sunlight is AM1.5G. The sphere is far smaller than the wavelength, and a value for a range is a mean over photon energy. The dip is the lowest clear local minimum from 390 to 750 nm, and its place is only rough.", "The lowest plasmon is taken as the first energy at which ε₁ rises through zero with an ε₂ under 2, or under 5 if that zero is sharp. The strongest peak of energy loss can lie far higher. Over 8 eV ε₁ often grazes zero, so the plasmon can be many eV wide, and another zero could have counted. Its energy hasn't been tested against measurement.", "The remaining notes are on the crystal's structure and ground state.", "Without a U, r²SCAN can turn an insulating oxide or halide with moments into a metal.", "r²SCAN can give a metal moments that are too large, or that the real one lacks, and can choose the wrong order."], "caution": "Some of these results are doubtful; see the notes after them.", "structure": {"cell": {"a": 9.868, "c": 3.157}, "sites": [["K", "2a", 0, 0, 0], ["Ru", "8h", 0.1479, 0.331, 0], ["O", "8h", 0.0457, 0.6593, 0], ["O", "8h", 0.3017, 0.6497, 0]], "relaxed_in": "r²SCAN", "starting_structure": "a measured one from the Crystallography Open Database"}, "values": {"unscreened_plasma_energy_of_free_electrons_eV": 1.29, "least_unscreened_plasma_energy_over_polarisations_eV": 0.38, "polarisation_of_plasmon_and_onset": "along c", "lowest_plasmon_eV": 10.65, "interband_onset_eV": null, "reflectance_percent": {"450 nm": 18, "550 nm": 21, "633 nm": 31, "650 nm": 33}, "permittivity_at_633_nm": {"ε1": 2.0, "ε2": 6.5}, "dip_in_reflectance": {"wavelength_nm": 520, "reflectance_percent": 17}, "interband_ε2": {"0.5 eV": 5.1, "0.75 eV": 9.0, "1 eV": 7.9, "1.25 eV": 6.2, "1.5 eV": 15, "2 eV": 6.0, "3 eV": 2.7, "5 eV": 4.6}, "colour_CIELAB": {"L*": 55, "a*": 11, "b*": 8, "C*": 13}, "sunlight_absorbed_by_an_opaque_piece_percent": 69, "daylight_through_a_10_nm_film_percent": 64, "width_of_hyperbolic_range_eV": 0.0, "absorption_of_a_small_sphere_in_water_um2_per_um3": {"400 to 700 nm": 14, "700 to 1350 nm": 6.9}, "mean_interband_ε2_from_800_to_2500_nm": 8.6}, "ground_state": {"method": "r²SCAN", "program": "dft", "energy_above_hull_meV_per_atom": 0, "magnetic_order": "antiferromagnetic"}, "notes_on_the_results": {"notes": ["The free electrons' plasma energy is 1.29 eV (0.4 across c and 2.2 along c). The plasmon is given for light polarised along c, where the crystal conducts best. That polarisation's ε₁ first rises through zero at 0.45 eV, but with an ε₂ of 12 that is too damped to count as a plasmon. The lowest zero that is sharp, or has little loss, is the plasmon at 10.65 eV.", "Up to 8 eV, the mean ε₂ of the transitions between bands has local peaks of 9.4 at 0.8 eV, 15 at 1.5 eV, 6.0 at 3.8 eV and 7.5 at 7.1 eV. For light polarised along c, the ε₂ of the transitions between bands is already over 1 at 0.3 eV, the lowest energy that is looked at, so no onset is given. A clear window, in which it stays under 1 just above the plasmon, is looked for only where the plasmon lies under 5 eV.", "At 633 nm, by axis, ε is 0.97 + 7.4i across c and 4.2 + 4.7i along c. Depending on the polarisation, it reflects 35% across c and 23% along c, a contrast of 12 points.", "Between 0.5 and 5 eV, a small sphere of it in water absorbs with its most prominent peak at 2.24 eV, where its cross-section for each volume is 20 μm² per μm³ and ε is 2.0 + 4.6i for the polarisation that absorbs most. By 5 eV that cross-section has risen further, to 31. The sphere's plasmon needs ε₁ near −3.5 and a small ε₂.", "From 7.14 eV to 7.33 eV, ε₁ is negative for one polarisation and positive for another, and that is the widest of several such stretches. But to count as hyperbolic it has to be larger in size than ε₂ in both, and no such range is 0.05 eV wide. Within that stretch it comes nearest at 7.24 eV, where ε is 0.62 + 6.6i across c and −0.73 + 8.0i along c.", "These are the figures of the magnetic order that is given, and can change much with that order. The plasma energy and colour can be far off if the moments are false. Its free electrons move almost only along one direction. Such a metal often opens a gap by a Peierls distortion, which needs a larger cell or less symmetry than the relaxation allows.", "The remaining notes are on the crystal's structure and ground state.", "A non-collinear magnetic order, of which none was calculated, is likely to be lower.", "The ground state leaves out spin–orbit coupling, which is strong on Ru, and can change or remove the moments, and with them the order and any gap."]}, "run_times": {"this_property": ["r²SCAN single point with independent-particle optics (13 atoms, 648 k-points, 70 empty bands, spin-polarised): 23 min on 16 vCPUs (AMD EPYC)."]}}